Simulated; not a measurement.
{"formula": "InGa9Al2", "space_group": "P4/mmm", "property": "relaxed structure and formation energy", "method": {"name": "r²SCAN", "program": "dft", "known_error": "On alloys and other crystals with few anions or none in our tests, it missed measured formation enthalpies by 0.05 eV per atom and volumes by 1.5% on average. Its competing phases and elements may have used any of our builds. Put on one zero, their energies agreed within 0.13 meV per atom in nine of ten, but about one magnetic run in fifty ended in another state."}, "notes": ["The hull is built from a list of measured and predicted phases of these elements, in the same method. Most of those were relaxed by a learned potential and then loosely by DFT, which in a few left the potential's cell as it was.", "The states at the Fermi level are averaged over about 0.1 eV.", "A label such as Ga1 counts that element's sites, in the structure's order.", "The formation energy is relative to tetragonal In, α-Ga and fcc Al.", "Our list of phases has no other structure of this formula, so none was compared."], "values": {"formation_energy_eV_per_atom": 0.131, "energy_above_hull_meV_per_atom": 131, "cohesive_energy_eV_per_atom": 2.8, "band_gap_eV": 0.0, "states_at_fermi_level_per_eV_per_atom": 0.33, "unenhanced_sommerfeld_coefficient_mJ_per_K2_per_mol_of_atoms": 0.78, "density_g_per_cm3": 6.04, "volume_Å3_per_atom": 18.25, "magnetic_order": "none", "dimensions_of_bonding": 3, "is_polar": false, "nearest_neighbours_Å": {"Ga–Al": 2.83, "Ga–Ga": 2.83, "In–Ga": 2.83}, "neighbours": {"In": "12 Ga (4 at 2.83 and 8 at 3.23 Å) [distorted cuboctahedron]", "Ga1": "4 In at 2.83 Å and 8 Ga at 3.23 Å [distorted cuboctahedron]", "Ga2": "8 Ga (4 at 2.83 and 4 at 2.93 Å) and 4 Al at 2.95 Å [cuboctahedron]", "Ga3": "4 Al at 2.83 Å and 8 Ga (4 at 2.93 and 4 at 2.94 Å) [cuboctahedron]", "Ga4": "8 Ga (4 at 2.83, 2 at 2.94 and 2 at 3.23 Å), 2 Al at 2.93 Å and 2 In at 3.23 Å [cuboctahedron]", "Al": "12 Ga (4 at 2.83, 4 at 2.93 and 4 at 2.95 Å) [cuboctahedron]"}, "shortest_distances_of_other_pairs_Å": {"In–In": 4.0, "Al–Al": 4.0}, "lowest_mixture_of_other_formulas": [{"formula": "Ga", "share_of_atoms": 0.75}, {"formula": "Al", "share_of_atoms": 0.167}, {"formula": "In", "share_of_atoms": 0.083}], "energy_above_that_mixture_meV_per_atom": 131}, "structure": {"cell": {"a": 3.999, "c": 13.698}, "sites": [["In", "1a", 0, 0, 0], ["Ga", "1c", 0.5, 0.5, 0], ["Ga", "2e", 0, 0.5, 0.5], ["Ga", "2h", 0.5, 0.5, 0.3434], ["Ga", "4i", 0, 0.5, 0.1856], ["Al", "2g", 0, 0, 0.342]], "relaxed_in": "r²SCAN", "before_relaxation": {"source": "a calculated one from the Alexandria database", "space_group": "P4/mmm", "cell": {"a": 4.196, "c": 12.798}, "sites": [["In", "1a", 0, 0, 0], ["Ga", "1c", 0.5, 0.5, 0], ["Ga", "2e", 0, 0.5, 0.5], ["Ga", "2h", 0.5, 0.5, 0.3407], ["Ga", "4i", 0, 0.5, 0.1834], ["Al", "2g", 0, 0, 0.339]]}}, "notes_on_the_results": {"notes": ["DFT reaches this structure both by itself and after a learned potential has taken the relaxation's first steps. No distortion of lower symmetry was looked for, except any that an order of spins or orbitals brings, so the crystal may be unstable against one.", "No moments survive from a start with parallel spins."]}, "run_times": {"relaxation_and_ground_state": ["The learned potential PET-MAD, first guess at the structure, which DFT may not use (12 atoms): 12 s on 4 vCPUs (AMD EPYC).", "r²SCAN single point, 4 runs (12 atoms): from 13 s (50 k-points, spin-polarised) to 22 s (243 k-points, spin-polarised, light settings) on 4 vCPUs (Intel Xeon), summing to 66 s.", "r²SCAN relaxation, 4 runs (12 atoms): from 8 s (392 k-points, 5 steps) to 18 s (243 k-points, 14 steps) on 16 vCPUs (AMD EPYC), summing to 53 s.", "r²SCAN relaxation, 2 runs (12 atoms, 100 k-points): 15 s (4 steps) and 18 s (5 steps) on 4 vCPUs (Intel Xeon).", "r²SCAN single point with band energies (12 atoms, 196 k-points, bands at 123 k-points): 8 s on 16 vCPUs (AMD EPYC).", "Together these used 24 vCPU-minutes."]}}